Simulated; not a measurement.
{"formula": "FrUCl5", "space_group": "C2/m", "property": "magnetic ordering temperature, exchange couplings and magnons", "method": {"name": "r²SCAN+U (U = 1 eV on uranium) fit to collinear orders' energies, with a classical Monte Carlo", "program": "The DFT code and UppASD 6.0.2", "known_error": "Our tests had too few crystals with such spins to give its error."}, "notes": ["These values belong to the calculated collinear order, which may well not be the real one, and another order would have others.", "The couplings are from the energies of collinear orders, with the relaxed crystal held. 15 runs were made, in cells of up to 28 atoms. The k-meshes have 12 to 18 points.", "The Curie–Weiss temperature is much rougher than an ordering temperature, and can have the wrong sign where couplings compete.", "With the same couplings, quantum spins S would have mean-field and Curie–Weiss temperatures (S + 1)/S times as large as these classical ones.", "With a U the couplings and magnons may still be too strong. Classical spins order too low, which can hide that in the temperature.", "The remaining notes are on the crystal's structure and ground state.", "Nearly all the compounds of Fr from which the hull is built are copies of like elements' compounds, so a missing competing phase is likelier than usual.", "The ground state's moments on uranium are the spins alone, without the orbital moments that spin–orbit coupling brings. The real moments on uranium, and their order, may be quite different, or they may vanish.", "An order of f orbitals can distort a crystal far more here than it really does.", "In our tests on UO₂, CeO₂ and CeF₃, the gap in r²SCAN+U was about 1 to 3 eV too narrow (against the measured gaps in Chen and Kaltsoyannis, J. Phys. Chem. C 126, 11426, 2022; Lukens et al., Chemical Science, 2023; and Itoh et al., Journal of Luminescence, 2009).", "With spin–orbit coupling a gap in r²SCAN+U is usually too narrow, so it needn't be nearer the real one than the gap without.", "r²SCAN+U can choose the wrong magnetic order, or give one to a crystal that really has none."], "caution": "Some of these results are doubtful; see the notes after them.", "structure": {"cell": {"a": 11.922, "b": 5.51, "c": 7.826, "beta": 111.06}, "sites": [["Fr", "2a", 0, 0, 0], ["U", "2d", 0, 0.5, 0.5], ["Cl", "2c", 0, 0, 0.5], ["Cl", "4i", 0.3354, 0, 0.1747], ["Cl", "4i", 0.3471, 0, 0.6639]], "relaxed_in": "r²SCAN+U (U = 1 eV on uranium)", "starting_structure": "a guess, made by putting other elements into another crystal's structure, with its cell estimated from like compounds, by learned potentials and a fit to DFT's volumes"}, "values": {"neel_temperature_K": null}, "ground_state": {"method": "r²SCAN+U", "program": "dft", "energy_above_hull_meV_per_atom": 18, "magnetic_order": "antiferromagnetic"}, "notes_on_the_results": {"notes": ["Because of the f moments of U, none of the figures below is given as a value.", "They are fitted to E = −Σ J e·e over pairs of unit vectors, so a positive J favours parallel spins. There are 6 couplings, out to 8.4 Å, which take in those of longer bonds. Of the couplings, 2 are too small to tell from none, and taken as none. The fit misses the energies by 0.01 meV per spin, where those energies span 1.5 meV per spin. The spins are U 2.0 μB, by the orders' net moments. Spin–orbit coupling is left out, and the functional describes the f moments of U badly, so what follows may be far from the truth.", "The chief couplings in meV, each with the first atom's number of such neighbours and how their spins lie: U–U −0.73 (2 at 5.51 Å, opposed), +0.01 (2 at 6.57 Å, opposed), −0.02 (2 at 7.83 Å, parallel), −0.01 (2 at 8.42 Å, opposed).", "All of one atom's couplings add up to: U +1.42 meV. In such a sum each counts as positive where it favours this order. In the model, parallel spins lie 1.5 meV per spin above this order, with the structure held.", "Cooled in UppASD, the model ends in another collinear order, 0.05 meV per spin below this order. That gain is 6.9% of the cooled state's energy. In that state the U–U pairs at 6.57 Å that are opposed in this order have a mean cosine of +1.00, and the U–U pairs at 7.83 Å that are parallel in this order have a mean cosine of −1.00.", "In a classical Monte Carlo (UppASD) the cooled state orders at 1.7 K, against 5.9 K in mean field. That state isn't the collinear order that was calculated. The Curie–Weiss temperature is −5.8 K for these classical spins.", "The remaining notes are on the crystal's structure and ground state.", "The crystal's relaxation began in space group C2/c with 14 atoms in the primitive cell, and ended within 0.03 Å of the higher symmetry of space group C2/m."]}, "run_times": {"this_property": ["r²SCAN+U single point, 2 runs (14 atoms, 18 k-points, spin-polarised): 3.2 to 3.7 min each on 4 vCPUs (Intel Xeon).", "r²SCAN+U single point, 13 runs (28 atoms, 12 k-points, spin-polarised): 51 s to 3.6 min each on 16 vCPUs, summing to 22 min.", "UppASD, classical Heisenberg Monte Carlo temperature scan with the model's ground state (2 spins and 8 couplings per cell, supercells of some thousands of spins): 22 s on 16 vCPUs (AMD EPYC).", "Together these used 6.5 vCPU-hours."]}}